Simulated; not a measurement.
{"material": "amorphous SiO₂/largely crystalline HfO₂ with an oxide layer of 50% Ge and 50% Ra", "family": "dipole layers between amorphous silica and largely crystalline hafnia", "design": {"dopant": "Ra", "codopant": "Ge", "share": 50}, "added_cations_1e14_per_cm2": {"Ge": 3.63, "Ra": 3.63}, "method": "Learned potentials made this structure. NEP89 quenched the two films, and PET-MAD relaxed them, and then, with every mass set to 25 u, melted the middle of the stack at 5000 K, held it at 3200 K for 4.5 ps, cooled it to 1400 K in 9 ps and then to 100 K, and relaxed it. r²SCAN at 500 eV (PAW, Γ point, dipole correction) then relaxed it for up to 12 steps, towards 0.12 eV/Å. Atoms tagged 0 stayed where the potentials put them, and those tagged 2 moved as one body. The undoped stacks' and crystalline oxides' values were calculated beforehand in the DFT code, with the same PAW files. A threshold shift is the vacuum step of a blank, which is the same stack with a layer of HfO₂, less this stack's.", "check_against_measurements": "This method missed its check: for six elements, differences between mean shifts were 0.32 V off, where 0.25 was allowed and predicting no change gives 0.44. That supports a large change's direction, and not its size. The other quantities are unchecked. No measured shift was compared for Ge. No measured shift was compared for Ra.", "limits": "There is no silicon channel, gate metal or fixed charge, and the layer was put at the interface by hand. The potentials have no explicit long-range electrostatics. PET-MAD's energies favour large dipoles more than r²SCAN's do, so it probably exaggerates differences between layers. The slab's free faces can set its gap. The melt's height is fixed by an assumed volume for each oxide, which the added thickness mostly repeats.", "note": "This is one small glass. Its step scatters from glass to glass by 0.6 to 1.2 V, depending on the layer, so only the mean of many is a prediction. A state's shares are as the DFT code divides it among the atoms, and another division would give other shares.", "zero_of_the_shifts": "The blank only adds HfO₂ to HfO₂, which should shift nothing, yet its vacuum step lies 0.26 ± 0.05 V from that of the stack with no layer, for an unknown cause. So the zero of these shifts is unsure by about that much, and those from the blank were mostly more negative than the measured ones.", "threshold_shift_of_all_cells_V": {"mean": -0.895, "standard_error": 0.082, "cells": 118, "mean_from_the_stack_with_no_layer": -0.644}, "left_out_of_the_mean_because": "the gap was under 0.2 eV", "r2SCAN": {"vacuum_step_hafnia_less_silica_eV": 0.139, "slab_gap_eV": 0.027, "highest_filled_state_shares": {"O": 0.78, "Si": 0.0, "Hf": 0.02, "Ge": 0.19, "Ra": 0.01}, "lowest_empty_state_shares": {"O": 0.78, "Si": 0.0, "Hf": 0.02, "Ge": 0.19, "Ra": 0.01}, "threshold_shift_V": -1.783, "largest_force_left_eV_per_angstrom": 0.098, "dopants": {"Ge": {"effective_coordination_number": 3.57, "oxygen_bond_angstrom": 1.769, "share_of_its_oxygens_on_Si": 0.5, "share_of_its_oxygens_on_Hf": 0.25}, "Ra": {"effective_coordination_number": 6.77, "oxygen_bond_angstrom": 2.837, "share_of_its_oxygens_on_Si": 0.19, "share_of_its_oxygens_on_Hf": 0.81}}, "Si_O_Si_bridges": 44, "oxygens_on_one_Si": 8, "O_O_bonds": 0}, "structure_from_the_learned_potentials": {"cell_angstrom": [10.5, 10.5, 30.0], "elements": "O O O O O O Si Si Si O O O Si O Si Si Si Si O O O O O Si O O O Si O O Si O O O Si O O O Si O O Si O O O O O Si Si O Si O O O O O Si O O Si O Si O Si Si Si O O Si O O O O Hf Hf O Hf Hf O O Hf O O O Hf O O O O O O O Hf O Hf O O O O O Hf Hf O O O Hf Hf Hf O Hf O Hf O O O Hf O Hf O O O O O Hf O O O O O Hf O O Hf O Hf O O O Hf O O Hf Hf O Ge Ra Ge Ge O O Ge O Ra O O O O O O O O O Ra Ra", "tags": "11001100000011010001100001110101101101101100000100001011100001010101011112222112122221212122212121222122211211112112121221211112221211111111221211111111111111111111", "positions_angstrom": [[9.564, 6.546, 13.172], [3.004, 5.074, 10.701], [2.245, 6.961, 6.2], [9.739, 0.756, 5.414], [1.492, 3.056, 11.424], [7.535, 10.333, 10.026], [4.377, 3.445, 6.982], [8.325, 4.834, 6.762], [2.793, 5.748, 7.129], [3.972, 4.904, 6.349], [1.731, 2.239, 9.052], [9.006, 8.667, 5.741], [4.791, 10.16, 12.385], [4.684, 1.176, 13.03], [6.05, 4.673, 8.99], [8.416, 0.537, 11.192], [5.438, 9.182, 6.818], [8.047, 7.608, 6.538], [8.058, 1.578, 7.184], [3.426, 3.688, 13.056], [3.583, 7.535, 10.931], [2.16, 9.079, 7.951], [0.265, 2.458, 6.99], [9.608, 6.411, 8.773], [4.755, 3.789, 8.542], [7.036, 3.86, 9.969], [3.413, 9.389, 12.653], [0.703, 10.489, 11.238], [3.973, 8.956, 6.142], [8.271, 4.581, 12.14], [6.451, 1.424, 7.062], [7.827, 1.996, 11.656], [1.348, 7.941, 12.43], [10.213, 9.863, 7.621], [8.642, 6.183, 11.877], [1.353, 5.108, 12.949], [1.187, 9.284, 5.543], [5.432, 5.929, 9.805], [4.516, 2.645, 12.378], [9.506, 5.06, 7.875], [9.31, 6.213, 10.379], [2.318, 4.353, 11.968], [5.422, 9.258, 8.461], [1.712, 4.614, 7.6], [3.032, 2.526, 6.868], [6.487, 8.022, 6.412], [5.645, 2.652, 6.35], [3.835, 6.278, 9.967], [9.346, 2.083, 6.324], [3.34, 6.514, 8.441], [2.411, 8.58, 6.415], [6.914, 4.845, 7.609], [10.263, 9.082, 14.575], [8.411, 7.38, 8.147], [0.538, 9.266, 10.156], [9.924, 0.914, 10.737], [2.392, 2.065, 10.481], [0.404, 7.352, 8.544], [8.251, 6.157, 5.825], [1.647, 2.975, 7.623], [6.047, 0.08, 6.258], [2.991, 7.833, 12.441], [5.942, 1.275, 8.595], [7.241, 3.489, 11.51], [10.173, 9.781, 6.0], [5.988, 10.402, 9.486], [8.738, 3.546, 5.84], [5.078, 10.384, 10.803], [0.667, 8.96, 8.565], [5.87, 3.501, 12.338], [2.174, 0.536, 10.824], [3.925, 2.45, 10.856], [0.621, 6.56, 18.989], [2.175, 4.42, 23.054], [9.172, 4.414, 23.06], [0.423, 0.278, 22.762], [0.428, 7.003, 24.155], [7.606, 2.151, 16.676], [7.782, 8.555, 14.753], [7.426, 5.529, 22.775], [9.04, 10.445, 19.111], [7.426, 0.28, 22.769], [5.677, 5.859, 24.586], [0.407, 3.0, 22.571], [3.924, 1.75, 24.155], [9.228, 3.249, 16.185], [2.173, 0.61, 24.572], [4.538, 9.261, 18.606], [5.672, 3.048, 24.54], [2.562, 2.39, 17.49], [2.183, 8.303, 24.518], [3.942, 8.252, 22.567], [0.419, 1.751, 24.154], [3.889, 4.819, 16.039], [3.933, 7.005, 24.155], [7.547, 1.237, 20.173], [9.179, 8.3, 24.532], [5.791, 2.616, 16.14], [2.179, 5.863, 24.578], [2.166, 3.05, 24.521], [5.678, 9.665, 23.051], [0.446, 8.206, 20.266], [9.175, 0.605, 24.58], [3.928, 0.28, 22.76], [5.683, 8.301, 24.53], [7.372, 3.212, 20.273], [7.503, 7.312, 20.28], [5.678, 4.414, 23.063], [5.385, 6.993, 20.461], [4.35, 3.222, 17.372], [2.173, 4.412, 20.896], [2.495, 5.3, 14.763], [5.67, 0.605, 24.578], [10.314, 9.01, 18.583], [2.736, 6.969, 20.303], [7.422, 1.751, 24.162], [5.726, 4.27, 20.952], [9.174, 9.664, 23.053], [7.466, 0.419, 17.678], [9.181, 5.858, 24.584], [3.932, 3.001, 22.574], [7.487, 6.359, 18.6], [3.93, 5.527, 22.77], [5.979, 0.161, 19.175], [9.545, 9.679, 20.923], [4.886, 1.83, 18.9], [0.346, 3.979, 18.56], [9.166, 3.048, 24.538], [7.42, 2.998, 22.577], [2.176, 9.669, 23.047], [7.433, 3.319, 18.321], [0.424, 5.526, 22.769], [3.961, 8.553, 20.387], [2.154, 9.528, 20.833], [0.301, 5.05, 20.181], [9.054, 4.173, 20.865], [9.436, 6.839, 20.767], [7.422, 9.021, 19.337], [4.024, 5.398, 20.424], [4.32, 4.8, 18.614], [0.422, 8.251, 22.569], [7.43, 7.005, 24.162], [0.59, 2.629, 16.998], [7.432, 8.249, 22.572], [0.364, 7.544, 13.812], [9.585, 6.037, 17.003], [8.677, 9.952, 14.227], [1.498, 10.357, 14.614], [0.672, 0.197, 12.841], [7.346, 7.135, 12.044], [6.683, 7.746, 13.602], [8.491, 10.045, 12.462], [5.403, 6.91, 17.016], [0.723, 1.271, 15.39], [5.896, 9.246, 13.088], [3.453, 6.788, 13.55], [8.365, 0.978, 14.92], [10.304, 1.327, 18.379], [6.111, 6.542, 14.619], [1.163, 6.836, 15.178], [1.161, 4.083, 15.565], [5.429, 9.879, 20.98], [10.105, 2.896, 13.677], [2.266, 1.638, 20.036]]}, "structure_after_r2SCAN": {"cell_angstrom": [10.5, 10.5, 30.0], "elements": "O O O O O O Si Si Si O O O Si O Si Si Si Si O O O O O Si O O O Si O O Si O O O Si O O O Si O O Si O O O O O Si Si O Si O O O O O Si O O Si O Si O Si Si Si O O Si O O O O Hf Hf O Hf Hf O O Hf O O O Hf O O O O O O O Hf O Hf O O O O O Hf Hf O O O Hf Hf Hf O Hf O Hf O O O Hf O Hf O O O O O Hf O O O O O Hf O O Hf O Hf O O O Hf O O Hf Hf O Ge Ra Ge Ge O O Ge O Ra O O O O O O O O O Ra Ra", "tags": "11001100000011010001100001110101101101101100000100001011100001010101011112222112122221212122212121222122211211112112121221211112221211111111221211111111111111111111", "positions_angstrom": [[9.582, 6.511, 13.109], [3.047, 5.109, 10.68], [2.245, 6.961, 6.2], [9.739, 0.756, 5.414], [1.547, 3.073, 11.395], [7.577, 10.318, 9.944], [4.377, 3.445, 6.982], [8.325, 4.834, 6.762], [2.793, 5.748, 7.129], [3.972, 4.904, 6.349], [1.731, 2.239, 9.052], [9.006, 8.667, 5.741], [4.855, 10.163, 12.408], [4.681, 1.18, 13.032], [6.05, 4.673, 8.99], [8.453, 0.512, 11.118], [5.438, 9.182, 6.818], [8.047, 7.608, 6.538], [8.058, 1.578, 7.184], [3.443, 3.708, 13.026], [3.657, 7.607, 10.86], [2.16, 9.079, 7.951], [0.265, 2.458, 6.99], [9.608, 6.411, 8.773], [4.755, 3.789, 8.542], [7.025, 3.826, 9.949], [3.484, 9.366, 12.704], [0.728, 10.521, 11.152], [3.973, 8.956, 6.142], [8.3, 4.526, 12.097], [6.451, 1.424, 7.062], [7.816, 1.932, 11.624], [1.425, 7.938, 12.344], [10.213, 9.863, 7.621], [8.64, 6.132, 11.84], [1.353, 5.146, 12.892], [1.187, 9.284, 5.543], [5.465, 5.947, 9.785], [4.539, 2.649, 12.372], [9.506, 5.06, 7.875], [9.331, 6.18, 10.36], [2.338, 4.395, 11.933], [5.422, 9.258, 8.461], [1.712, 4.614, 7.6], [3.032, 2.526, 6.868], [6.487, 8.022, 6.412], [5.645, 2.652, 6.35], [3.877, 6.309, 9.948], [9.346, 2.083, 6.324], [3.34, 6.514, 8.441], [2.411, 8.58, 6.415], [6.914, 4.845, 7.609], [10.385, 8.989, 14.403], [8.411, 7.38, 8.147], [0.534, 9.267, 10.144], [9.959, 0.96, 10.682], [2.442, 2.077, 10.461], [0.404, 7.352, 8.544], [8.251, 6.157, 5.825], [1.647, 2.975, 7.623], [6.047, 0.08, 6.258], [3.068, 7.816, 12.379], [5.942, 1.275, 8.595], [7.256, 3.441, 11.484], [10.173, 9.781, 6.0], [6.009, 10.397, 9.478], [8.738, 3.546, 5.84], [5.136, 10.387, 10.823], [0.667, 8.96, 8.565], [5.902, 3.484, 12.34], [2.216, 0.537, 10.782], [3.973, 2.449, 10.84], [0.784, 6.477, 18.852], [2.462, 4.231, 22.88], [9.459, 4.225, 22.886], [0.71, 0.09, 22.589], [0.715, 6.815, 23.982], [7.764, 2.005, 16.544], [7.92, 8.398, 14.628], [7.713, 5.34, 22.602], [9.254, 10.297, 18.952], [7.713, 0.091, 22.596], [5.964, 5.671, 24.413], [0.694, 2.811, 22.398], [4.211, 1.562, 23.982], [9.396, 3.092, 16.1], [2.46, 0.422, 24.399], [4.773, 9.098, 18.438], [5.959, 2.859, 24.366], [2.745, 2.248, 17.33], [2.47, 8.115, 24.345], [4.229, 8.064, 22.393], [0.706, 1.563, 23.981], [4.017, 4.679, 15.951], [4.22, 6.817, 23.981], [7.798, 1.074, 19.988], [9.466, 8.112, 24.359], [5.976, 2.475, 15.933], [2.466, 5.675, 24.405], [2.453, 2.861, 24.348], [5.965, 9.476, 22.877], [0.748, 8.141, 20.112], [9.462, 0.417, 24.406], [4.214, 0.091, 22.587], [5.97, 8.113, 24.356], [7.646, 3.052, 20.146], [7.754, 7.171, 20.193], [5.965, 4.226, 22.889], [5.644, 6.836, 20.282], [4.545, 3.037, 17.215], [2.446, 4.282, 20.729], [2.64, 5.201, 14.721], [5.956, 0.416, 24.404], [10.682, 8.996, 18.425], [3.006, 6.804, 20.014], [7.709, 1.563, 23.988], [6.015, 4.11, 20.784], [9.461, 9.476, 22.879], [7.698, 0.254, 17.512], [9.468, 5.669, 24.41], [4.219, 2.812, 22.4], [7.767, 6.112, 18.602], [4.217, 5.339, 22.597], [6.193, -0.013, 18.984], [9.767, 9.487, 20.749], [5.104, 1.625, 18.698], [0.597, 3.919, 18.422], [9.452, 2.86, 24.364], [7.707, 2.81, 22.403], [2.463, 9.48, 22.873], [7.58, 3.154, 18.185], [0.711, 5.337, 22.596], [4.228, 8.386, 20.224], [2.428, 9.351, 20.676], [0.564, 4.946, 20.088], [9.353, 4.001, 20.689], [9.744, 6.686, 20.612], [7.689, 8.818, 19.138], [4.299, 5.222, 20.272], [4.579, 4.571, 18.494], [0.709, 8.062, 22.396], [7.717, 6.816, 23.988], [0.791, 2.537, 16.939], [7.719, 8.061, 22.398], [0.488, 7.358, 13.692], [9.693, 5.831, 16.841], [8.731, 9.828, 14.082], [1.376, 10.24, 14.411], [0.714, 0.236, 12.759], [7.344, 7.077, 11.975], [6.689, 7.684, 13.54], [8.612, 9.938, 12.314], [5.588, 6.762, 17.071], [0.819, 1.076, 15.355], [6.003, 9.278, 13.088], [3.511, 6.697, 13.404], [8.472, 0.858, 14.756], [10.466, 1.27, 18.306], [6.066, 6.487, 14.524], [1.258, 6.755, 15.108], [1.312, 3.955, 15.433], [5.725, 9.697, 20.792], [10.146, 2.876, 13.571], [2.534, 1.533, 20.039]]}, "run_times": ["melt and quench of 2 cells with the learned potential PET-MAD, 64 runs (164 atoms): 2,034 to 4,594 s each on 4 vCPUs (AMD EPYC, Intel Xeon).", "r²SCAN relaxation, 128 runs (164 atoms): 271 to 3,019 s each on 16 vCPUs (AMD EPYC, Intel Xeon).", "HSE06 single point, 4 runs (164 atoms): 438 to 837 s each on 16 vCPUs (AMD EPYC, Intel Xeon)."]}